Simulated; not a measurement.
{"formula": "Ba3Gd4O9", "space_group": "R3", "property": "spontaneous polarisation and its reversal", "method": {"name": "r²SCAN, by the Berry phase along a path from a relaxed non-polar structure, at 0 K", "program": "The DFT code, with our own scripts for that structure, the path, the branch and the barrier", "known_error": "In our tests on 22 ferroelectric phases, the polarisation at 0 K was typically 28% from the one measured at finite temperature and usually too high, by half or more in all five with barriers under 5 meV per atom. At worst it was 6.6 times the measured one in SrBi₂Ta₂O₉ and 3.5 times in Sn₂P₂S₆, or 1.9 and 2.3 times other published values, which we took up only after seeing those misses. No measurement tests the barrier or the field."}, "notes": ["The polarisation is the change from the reference, a non-polar structure halfway to the reversed crystal, on the one branch that the Berry phase follows over 5 points of a path from there to the crystal, which are interpolated and not relaxed. It is the charge that this route carries, and one that moves other atoms, or turns whole molecules, can give another size or the opposite sign.", "The reference was relaxed with its symmetry held, and is given with its own axes, origin and order of sites.", "The shifts of the crystal's sites run from the reference to the crystal, and are measured from the mean of the O atoms.", "The remaining notes are on the crystal's structure and ground state.", "The gap in r²SCAN is typically 20 to 30% too narrow, by our tests.", "r²SCAN can choose the wrong magnetic order, or give one to a crystal that really has none."], "caution": "Some of these results are doubtful; see the notes after them.", "values": {"spontaneous_polarisation_μC_per_cm2": 4.1, "switching_barrier_upper_bound_meV_per_atom": 0.0, "polar_well_depth_upper_bound_meV_per_atom": 0.0, "ideal_switching_field_upper_bound_MV_per_cm": null, "its_components_along_the_axes_μC_per_cm2": {"c": -4.1}, "quanta_between_branches_μC_per_cm2": {"c": 146}, "shifts_along_the_polarisation_Å": {"Ba1": 0.03, "Ba2": 0.02, "Ba3": 0.16, "Gd1": 0.01, "Gd2": 0.02, "Gd3": 0.02, "Gd4": 0.01, "O1": -0.01, "O2": 0.02, "O3": -0.01}, "reference_band_gap_eV": 3.53, "reference_energy_above_the_crystal_meV_per_atom": 0.0, "reference_structure": {"space_group": "R32", "cell": {"a": 6.166, "c": 25.816}, "sites": [["Ba", "3a", 0, 0, 0], ["Ba", "6c", 0, 0, 0.4163], ["Gd", "6c", 0, 0, 0.1557], ["Gd", "6c", 0, 0, 0.2818], ["O", "9d", 0.5735, 0, 0], ["O", "18f", 0.0135, 0.4332, 0.4438]]}}, "structure": {"cell": {"a": 6.165, "c": 25.827}, "sites": [["Ba", "3a", 0, 0, 0], ["Ba", "3a", 0, 0, 0.1676], ["Ba", "3a", 0, 0, 0.5785], ["Gd", "3a", 0, 0, 0.3024], ["Gd", "3a", 0, 0, 0.4282], ["Gd", "3a", 0, 0, 0.7397], ["Gd", "3a", 0, 0, 0.8661], ["O", "9b", 0.0151, 0.4304, 0.0289], ["O", "9b", 0.0939, 0.759, 0.9174], ["O", "9b", 0.1023, 0.3449, 0.4747]], "relaxed_in": "r²SCAN", "starting_structure": "a calculated one from the Open Quantum Materials Database"}, "ground_state": {"method": "r²SCAN", "program": "dft", "energy_above_hull_meV_per_atom": 33, "magnetic_order": "ferrimagnetic", "kind_of_order_is_decided_in_this_method": false}, "notes_on_the_results": {"notes": ["The energy hardly changes along the path, so the calculation can't tell whether the crystal is polar at all.", "No switching field is given, since that needs a clear barrier, and a polarisation that is sizeable and grows steadily all along the path.", "The path has a gap at every point that was calculated.", "The remaining notes are on the crystal's structure and ground state.", "The magnetic order is undecided, since the lowest states are too close to rank with confidence. Its opposed Gd moments are equal, as in an antiferromagnet, and it counts as ferrimagnetic only because no symmetry relates their sites."]}, "run_times": {"this_property": ["r²SCAN relaxation (16 atoms, 32 k-points, spin-polarised, 5 steps): 67 s on 16 vCPUs (AMD EPYC).", "r²SCAN single point (16 atoms, 196 k-points, spin-polarised): 65 s on 16 vCPUs (AMD EPYC).", "r²SCAN single point with band energies, 2 runs (16 atoms, 196 k-points, spin-polarised): 72 s (bands at 25 k-points) and 77 s (bands at 50 k-points) on 16 vCPUs (AMD EPYC).", "r²SCAN single point with Berry-phase polarisation, 5 runs (16 atoms, 4×4×4 k-mesh, spin-polarised): 63 s to 1.9 min each on 4 vCPUs (AMD EPYC), summing to 6.1 min.", "Together these used 99 vCPU-minutes."]}}